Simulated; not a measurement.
{"formula": "Y6AsP2Te3", "space_group": "C2/m", "property": "surface energy and work function", "of": {"face": "(0 0 1)", "termination": "half a plane of Te, with 3 Y at 2.02 Å beneath it as cut"}, "method": {"name": "r²SCAN+rVV10 on a slab", "program": "dft", "known_error": "In our r²SCAN tests, work functions were 0.2 eV too low on average and up to 0.7 (37 faces of 16 crystals), and five elements' mean surface energies within 21% of measurement; compounds' are untested."}, "notes": ["The surface stress is rough: in our test on one face of a metal, it went from 0.8 to 1.9 N/m with the mesh and the thickness.", "The cut leaves half of one plane on each side, and a face that ends in a whole plane can have very different values.", "The cut breaks 20.3 Y–Te (3.10 to 3.14 Å) bonds per nm², for the two new faces together.", "The slab is bare and stoichiometric. A learned potential (PET-OMat) chose its cut and starting positions, from which r²SCAN+rVV10 relaxed it. A reconstruction may have been missed, and no other thickness was tried.", "The values leave out spin–orbit coupling."], "values": {"surface_energy_J_per_m2": 1.17, "work_function_eV": 4.62, "tensile_surface_stress_averaged_over_directions_N_per_m": 0.8, "outer_atoms_move_out_from_slab_middle_A": {"Te": -0.02}}, "structure": {"cell": {"a": 7.163, "b": 12.401, "c": 7.423, "beta": 108.79}, "sites": [["Y", "4i", 0.2683, 0, 0.7877], ["Y", "8j", 0.241, 0.1695, 0.2133], ["As", "2a", 0, 0, 0], ["P", "4g", 0, 0.3331, 0], ["Te", "2d", 0, 0.5, 0.5], ["Te", "4h", 0, 0.165, 0.5]], "relaxed_in": "r²SCAN+rVV10", "starting_structure": "a calculated one from the Alexandria database", "slab": {"atoms": 48, "thickness_A": 14.1, "surface_cell": {"a": 7.16, "b": 12.4, "gamma": 90.0}}}, "ground_state": {"method": "r²SCAN+rVV10", "program": "dft", "energy_above_hull_meV_per_atom": 15, "magnetic_order": "none"}, "run_times": {"this_property": ["The learned potential PET-OMat, first guess at the structure, which DFT may not use (12 atoms): 9 s on 4 vCPUs (AMD EPYC).", "The learned potential PET-OMat, screening and relaxations of candidate slabs, 3 runs (at most 112 atoms): from 52 s (1 face) to 3.5 min (17 faces) on 16 vCPUs, summing to 5.2 min.", "r²SCAN+rVV10 relaxation in a fixed cell, 3 runs (48 atoms, cell with vacuum, 4 steps): from 55 s (15 k-points) to 1.7 min (18 k-points) on 16 vCPUs (Intel Xeon), summing to 3.7 min.", "r²SCAN+rVV10 single point, 6 runs: from 45 s (48 atoms, 30 k-points, cell with vacuum) to 1.9 min (24 atoms, 400 k-points) on 16 vCPUs, summing to 8.0 min.", "Together these used 4.5 vCPU-hours.", "These runs were for 3 cuts of its faces together."]}}